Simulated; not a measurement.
{"formula": "KNaPuCl6", "space_group": "P-31c", "property": "electric field gradients and quadrupole couplings", "method": {"name": "r²SCAN+U (U = 1 eV on Pu)", "program": "dft", "known_error": "In our tests on 74 crystals, none a known magnet or with a U, 83 quadrupole couplings lay typically 10% from the measured ones, but small ones can be far off, and in four salts with nearly degenerate d orbitals Fe's Mössbauer splittings were mostly 1.6 to 3 times too large."}, "notes": ["The gradients are for atoms at rest. Vzz is the tensor's principal value of largest size. A coupling is the size of eQVzz/h, for the isotope's tabulated quadrupole moment Q (Stone, IAEA, INDC(NDS)-0833, 2021).", "Spin–orbit coupling is left out, which can move the gradients at and beside Pu. In our tests it moved some heavy elements' by next to nothing, and Bi's in Bi₂Se₃ by over half.", "The remaining notes are on the crystal's structure and ground state.", "r²SCAN+U can choose the wrong magnetic order, or give one to a crystal that really has none."], "caution": "Some of these results are doubtful; see the notes after them.", "structure": {"cell": {"a": 7.086, "c": 13.162}, "sites": [["K", "2b", 0, 0, 0], ["Na", "2c", "1/3", "2/3", 0.25], ["Pu", "2d", "2/3", "1/3", 0.25], ["Cl", "12i", 0.02, 0.3729, 0.6378]], "relaxed_in": "r²SCAN+U (U = 1 eV on Pu)", "starting_structure": "a calculated one from the Alexandria database"}, "values": {"sites": {"K": {"Vzz_1e21_V_per_m2": -0.098, "asymmetry": 0.86, "isotope": "39K", "quadrupole_coupling_size_MHz": 0.142, "highest_NQR_line_MHz": 0.08}, "Na": {"Vzz_1e21_V_per_m2": 0.184, "asymmetry": 0.53, "isotope": "23Na", "quadrupole_coupling_size_MHz": 0.462, "highest_NQR_line_MHz": 0.241}, "Pu": {"Vzz_1e21_V_per_m2": null}, "Cl": {"Vzz_1e21_V_per_m2": 5.94, "asymmetry": 0.37, "Vzz_axis": "towards a neighbouring Pu", "isotope": "35Cl", "quadrupole_coupling_size_MHz": 11.7, "highest_NQR_line_MHz": 6.0}}}, "ground_state": {"method": "r²SCAN+U", "program": "dft", "energy_above_hull_meV_per_atom": 1, "magnetic_order": "ferromagnetic", "kind_of_order_is_decided_in_this_method": false}, "notes_on_the_results": {"notes": ["In 10²¹ V/m², Vzz comes out as −23.1 (asymmetry 0.08) at Pu. That isn't given as a value, since the f shell may be partly filled, and this calculation can't be relied on for which of its orbitals are filled.", "By Löwdin's projections, Cl's p orbital along the axis of Vzz holds 1.75 electrons, and the two across it 1.86 each on average. These counts move charge from anions to cations, so they compare only between sites with like neighbours, and to about 0.03 electron. In our tests an imbalance of under 0.2 electron followed the gradient poorly.", "The gradients are those of the magnetic state, whose order, uneven filling of the orbitals or slight distortion can give a site a gradient or an asymmetry that the structure's symmetry forbids. Where it makes a site's atoms differ, the largest is given. Vzz runs from +5.19 to +5.94 at Cl. An NQR line leaves out the hyperfine field of that order, which would split it.", "Where the asymmetry is near 1, Vzz's sign and axis say little.", "The remaining notes are on the crystal's structure and ground state.", "The ground state's moments on plutonium are the spins alone, without the orbital moments that spin–orbit coupling brings. The real moments on plutonium, and their order, may be quite different, or they may vanish.", "The magnetic order is undecided, since the lowest states are too close to rank with confidence. The spins lie 7.0 Å or more apart and hardly couple, so they would be paramagnetic at all but the lowest temperatures.", "An order of the f orbitals strains the crystal by up to 0.7% and shifts atoms by up to 0.07 Å, which is averaged out in the structure that is given.", "The electrons with a U may settle in several states, and this is the lowest that a search found in this cell."]}, "run_times": {"this_property": ["r²SCAN+U single point with electric field gradients (18 atoms, 80 k-points, spin-polarised): 1.9 min on 16 vCPUs (Intel Xeon).", "r²SCAN+U single point (18 atoms, 80 k-points, spin-polarised): 2.5 min on 16 vCPUs (Intel Xeon).", "Together these used 71 vCPU-minutes."]}}